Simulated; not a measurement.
{"formula": "Li2CoCl4", "space_group": "P2/m", "property": "Bader charges", "method": {"name": "r²SCAN+U (U = 2.3 eV on Co), with Bader's analysis of the density", "program": "our DFT code", "known_error": "In our tests on over 100 crystals, our DFT code's and VASP's mean charges of an element differed by 0.01 e in the median, and by about 0.3 e at most, in perchlorates, where our DFT code's match a calculation with all the electrons."}, "notes": ["Sites are numbered by element in the order of the structure's list, and are given only where an element's atoms differ by 0.05 e or more.", "A Bader charge is not an oxidation state: in a salt it's usually smaller, and in an alloy it also counts how the atoms share the space.", "Our own script averages the atoms' charges, and gives any maximum of the density on a bond between two like atoms of a non-metal or metalloid to those atoms.", "The remaining notes are on the crystal's structure and ground state.", "In our tests on five chlorides and bromides, the gap in r²SCAN with a U was up to 1.5 eV too narrow.", "r²SCAN+U can choose the wrong magnetic order, or give one to a crystal that really has none.", "With a U, an order of the d orbitals can distort a crystal far more than it really does."], "values": {"mean_charges_e": {"Li": 0.92, "Co": 1.27, "Cl": -0.77}, "charges_of_unlike_sites_e": {"Cl1": -0.73, "Cl2": -0.82}, "mean_basin_volumes_Å3": {"Li": 3.6, "Co": 10.5, "Cl": 28.8}}, "structure": {"cell": {"a": 6.261, "b": 3.597, "c": 6.296, "beta": 109.55}, "sites": [["Li", "1a", 0, 0, 0], ["Li", "1g", 0.5, 0, 0.5], ["Co", "1e", 0.5, 0.5, 0], ["Cl", "2m", 0.2692, 0, 0.7669], ["Cl", "2n", 0.2608, 0.5, 0.2391]], "relaxed_in": "r²SCAN+U (U = 2.3 eV on Co)", "starting_structure": "a calculated one from the Materials Project"}, "ground_state": {"method": "r²SCAN+U", "program": "our DFT code", "energy_above_hull_meV_per_atom": 0, "magnetic_order": "antiferromagnetic"}, "notes_on_the_results": {"notes": ["The remaining notes are on the crystal's structure and ground state.", "The crystal's structure is within 0.1 Å of space group Cmmm.", "The crystal's relaxation began in space group Cmmm with 7 atoms in the primitive cell, and didn't keep that symmetry."]}, "run_times": {"this_property": ["Our DFT code, r²SCAN+U single point with Bader charges (14 atoms, 144 k-points, spin-polarised): 24 s on 16 vCPUs (AMD EPYC)."]}}